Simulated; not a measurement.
{"formula": "Ba2AgGa4Sn3", "space_group": "P-4m2", "property": "relaxed structure and formation energy", "method": {"name": "r²SCAN", "program": "dft", "known_error": "On alloys and other crystals with few anions or none in our tests, it missed measured formation enthalpies by 0.05 eV per atom and volumes by 1.5% on average. Its competing phases and elements may have used any of our builds. Put on one zero, their energies agreed within 0.13 meV per atom in nine of ten, but about one magnetic run in fifty ended in another state."}, "notes": ["A learned potential took the relaxation's first steps, and DFT finished it. No distortion of lower symmetry was looked for, except any that an order of spins or orbitals brings, so the crystal may be unstable against one.", "The values with spin–orbit coupling rest on a further run, with no atom moved. All the others leave it out.", "The hull is built from a list of measured and predicted phases of these elements, in the same method. Most of those were relaxed by a learned potential and then loosely by DFT, which in a few left the potential's cell as it was.", "In our tests the cohesive energies of 22 transition metals missed by 0.4 eV per atom on average, and a compound carries its elements' errors in proportion.", "The states at the Fermi level are averaged over about 0.1 eV.", "A label such as Ga1 counts that element's sites, in the structure's order.", "The formation energy is relative to bcc Ba, fcc Ag, α-Ga and grey Sn.", "Our list of phases has no other structure of this formula, so none was compared.", "r²SCAN puts grey tin, the reference for Sn, about 0.1 eV per atom too far below white tin, the metal (against the real difference in Mehl et al., arXiv:2010.07168). So a metal's formation energy can be about 0.1 eV too high for each Sn atom, as our fit to measured intermetallics also finds, with a wide scatter. That changes its energy above the hull only where elemental Sn is a competing phase."], "values": {"formation_energy_eV_per_atom": -0.412, "energy_above_hull_meV_per_atom": 64, "cohesive_energy_eV_per_atom": 3.22, "band_gap_eV": 0.0, "states_at_fermi_level_per_eV_per_atom": 0.43, "unenhanced_sommerfeld_coefficient_mJ_per_K2_per_mol_of_atoms": 1.02, "density_g_per_cm3": 6.46, "volume_Å3_per_atom": 26.16, "magnetic_order": "none", "formation_energy_with_spin_orbit_eV_per_atom": -0.412, "band_gap_with_spin_orbit_eV": 0.0, "states_at_fermi_level_with_spin_orbit_per_eV_per_atom": 0.44, "dimensions_of_bonding": 3, "is_polar": false, "nearest_neighbours_Å": {"Ga–Sn": 2.74, "Ag–Ga": 2.79, "Ba–Ag": 3.66}, "neighbours": {"Ba": "2 Ag at 3.66 Å, 6 Sn (2 at 3.66 and 4 at 3.71 Å) and 8 Ga (4 at 3.68 and 4 at 3.72 Å) [1 more Sn at 4.14 Å]", "Ag": "4 Ga at 2.79 Å, 4 Sn at 3.46 Å and 4 Ba at 3.66 Å", "Ga1 and Ga2": "4 Sn at 2.81 Å, 4 Ga at 3.46 Å and 4 Ba at 3.68 Å", "Ga3": "3 Sn (1 at 2.74 and 2 at 2.79 Å), 2 Ag at 2.79 Å and 4 Ba at 3.72 Å", "Sn1": "4 Ga at 2.79 Å, 4 Ag at 3.46 Å and 4 Ba at 3.66 Å", "Sn2": "5 Ga (1 at 2.74 and 4 at 2.81 Å) and 4 Ba at 3.71 Å [1 more Ba at 4.14 Å]"}, "lowest_mixture_of_other_formulas": [{"formula": "BaGa4", "space_group": "I4/mmm", "share_of_atoms": 0.5, "formation_energy_eV_per_atom": -0.509, "structure_is_from": "the Materials Project"}, {"formula": "BaAgSn3", "space_group": "I4mm", "share_of_atoms": 0.5, "formation_energy_eV_per_atom": -0.442, "structure_is_by_analogy": true}], "energy_above_that_mixture_meV_per_atom": 64}, "structure": {"cell": {"a": 4.886, "c": 10.956}, "sites": [["Ba", "2g", 0, 0.5, 0.249], ["Ag", "1a", 0, 0, 0], ["Ga", "1c", 0.5, 0.5, 0.5], ["Ga", "1d", 0, 0, 0.5], ["Ga", "2g", 0, 0.5, 0.8773], ["Sn", "1b", 0.5, 0.5, 0], ["Sn", "2g", 0, 0.5, 0.627]], "relaxed_in": "r²SCAN", "before_relaxation": {"source": "a calculated one from the Alexandria database", "space_group": "P-4m2", "cell": {"a": 4.948, "c": 11.018}, "sites": [["Ba", "2g", 0, 0.5, 0.2517], ["Ag", "1a", 0, 0, 0], ["Ga", "1c", 0.5, 0.5, 0.5], ["Ga", "1d", 0, 0, 0.5], ["Ga", "2g", 0, 0.5, 0.8779], ["Sn", "1b", 0.5, 0.5, 0], ["Sn", "2g", 0, 0.5, 0.6266]]}}, "notes_on_the_results": {"notes": ["No moments survive from a start with parallel spins."]}, "run_times": {"relaxation_and_ground_state": ["The learned potential PET-MAD, first guess at the structure, which DFT may not use (10 atoms): 11 s on 4 vCPUs (AMD EPYC).", "r²SCAN single point, 4 runs (10 atoms): from 10 s (128 k-points, light settings) to 29 s (384 k-points) on 4 vCPUs (AMD EPYC), summing to 73 s.", "r²SCAN relaxation (10 atoms, 144 k-points, 4 steps): 7 s on 16 vCPUs (AMD EPYC).", "r²SCAN single point with band energies (10 atoms, 192 k-points, bands at 104 k-points): 16 s on 16 vCPUs (AMD EPYC).", "r²SCAN single point with density of states (10 atoms, 72 k-points, 576-point k-mesh for the density of states): 24 s on 4 vCPUs (AMD EPYC).", "r²SCAN+SOC single point with density of states (10 atoms, 72 k-points, 576-point k-mesh for the density of states): 30 s on 16 vCPUs (AMD EPYC).", "Together these used 21 vCPU-minutes."]}}